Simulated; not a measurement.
{"formula": "Nb3Ru4Zn", "space_group": "I4/mmm", "property": "relaxed structure and formation energy", "method": {"name": "r²SCAN", "program": "dft", "known_error": "On alloys and other crystals with few anions or none in our tests, it missed measured formation enthalpies by 0.05 eV per atom and volumes by 1.5% on average. Its competing phases and elements may have used any of our builds. Put on one zero, their energies agreed within 0.13 meV per atom in nine of ten, but about one magnetic run in fifty ended in another state."}, "notes": ["A learned potential took the relaxation's first steps, and DFT finished it. No distortion of lower symmetry was looked for, except any that an order of spins or orbitals brings, so the crystal may be unstable against one.", "The hull is built from a list of measured and predicted phases of these elements, in the same method. Most of those were relaxed by a learned potential and then loosely by DFT, which in a few left the potential's cell as it was.", "In our tests the cohesive energies of 22 transition metals missed by 0.4 eV per atom on average, and a compound carries its elements' errors in proportion.", "The states at the Fermi level are averaged over about 0.1 eV.", "A label such as Nb1 counts that element's sites, in the structure's order.", "The formation energy is relative to bcc Nb, hcp Ru and hcp Zn."], "caution": "Some of these results are doubtful; see the notes after them.", "structure": {"cell": {"a": 4.407, "c": 12.457}, "sites": [["Nb", "2a", 0, 0, 0], ["Nb", "4e", 0, 0, 0.2561], ["Ru", "8g", 0, 0.5, 0.1238], ["Zn", "2b", 0, 0, 0.5]], "relaxed_in": "r²SCAN", "before_relaxation": {"source": "a guess, made by putting other elements into another crystal's structure, and relaxing or resizing it with learned potentials", "space_group": "I4/mmm", "cell": {"a": 4.428, "c": 12.488}, "sites": [["Nb", "2a", 0, 0, 0], ["Nb", "4e", 0, 0, 0.2576], ["Ru", "8g", 0, 0.5, 0.1242], ["Zn", "2b", 0, 0, 0.5]]}}, "values": {"formation_energy_eV_per_atom": -0.362, "energy_above_hull_meV_per_atom": 0, "cohesive_energy_eV_per_atom": 6.11, "band_gap_eV": 0.0, "states_at_fermi_level_per_eV_per_atom": 0.43, "unenhanced_sommerfeld_coefficient_mJ_per_K2_per_mol_of_atoms": 1.01, "density_g_per_cm3": 10.27, "volume_Å3_per_atom": 15.12, "magnetic_order": "none", "dimensions_of_bonding": 3, "is_polar": false, "nearest_neighbours_Å": {"Nb–Ru": 2.66, "Ru–Zn": 2.69}, "neighbours": {"Nb1": "8 Ru at 2.69 Å, 4 Zn at 3.12 Å and 2 Nb at 3.19 Å", "Nb2": "8 Ru (4 at 2.66 and 4 at 2.75 Å), 1 Zn at 3.04 Å and 5 Nb (4 at 3.12 and 1 at 3.19 Å)", "Ru": "6 Nb (2 at 2.66, 2 at 2.69 and 2 at 2.75 Å), 2 Zn at 2.69 Å and 6 Ru (1 at 3.08, 4 at 3.12 and 1 at 3.14 Å)", "Zn": "8 Ru at 2.69 Å and 6 Nb (2 at 3.04 and 4 at 3.12 Å)"}, "lowest_mixture_of_other_formulas": [{"formula": "Nb2Ru3Zn", "space_group": "Cmmm", "share_of_atoms": 0.75, "formation_energy_eV_per_atom": -0.348, "structure_is_from": "Alexandria"}, {"formula": "NbRu", "space_group": "Immm", "share_of_atoms": 0.25, "formation_energy_eV_per_atom": -0.309, "structure_is_by_analogy": true}], "energy_above_that_mixture_meV_per_atom": -24}, "notes_on_the_results": {"notes": ["Learned potentials relaxed some other structures of this formula and put them higher, and DFT didn't calculate them, so one may still be lower. The nearest is in space group P4/mmm, and is estimated to lie about 20 meV per atom higher.", "The relaxed crystal is itself among the listed phases, one built by analogy with a form of MgNb₃Ru₄.", "No lower state came from starting with parallel or opposed spins."]}, "run_times": {"relaxation_and_ground_state": ["The learned potential PET-MAD, first guess at the structure, which DFT may not use (8 atoms): 16 s on 4 vCPUs (AMD EPYC).", "r²SCAN single point, 9 runs: from 7 s (8 atoms, 256 k-points, light settings) to 25 s (16 atoms, 128 k-points, spin-polarised, light settings) on 4 vCPUs (AMD EPYC), summing to 2.0 min.", "r²SCAN single point, 2 runs (16 atoms, 128 k-points, spin-polarised, light settings): 10 s each on 16 vCPUs (AMD EPYC).", "r²SCAN relaxation (8 atoms, 288 k-points, 5 steps): 12 s on 4 vCPUs (AMD EPYC).", "r²SCAN single point with band energies (8 atoms, 400 k-points, bands at 174 k-points): 17 s on 4 vCPUs (AMD EPYC).", "Together these used 16 vCPU-minutes."]}}